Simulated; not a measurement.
{"formula": "Cs3BiF7", "space_group": "Cm", "property": "orbital make-up of the electronic states", "method": {"name": "r²SCAN, with Löwdin's projections of the states", "program": "our DFT code", "known_error": "In our tests on 61 crystals, our DFT code and VASP agreed within 0.05 eV on a centre and 1 point on a share nine times in ten, but another choice of orbitals often changes a share by 10 to 60% of itself, and typically moves a centre by 0.1 eV, or by 0.3 for an early metal's d and 0.7 for a metal's p."}, "notes": ["Our DFT code projects the states on free atoms' orbitals, made orthogonal by Löwdin's method, and our own script averages over energy, so counts and shares are approximate.", "A shell's centre is the mean energy of the middle 80% of its filled states, over all its element's atoms, and its marks are the means around their 10% and 90% points. Its count includes its share of the bonds, so a formally empty shell has one too.", "What a shell has below the lowest energy that is counted, as in the 2s bands of N, O and F, is left out, so its count can be short.", "Energies are from the valence-band top, and states are counted down to −12 eV, or −17 for Cs 5p and Bi 6s. A shell may have gaps between its marks, so its centre is a mean and needn't be a level. Weight in a distant band can pull a mark far out, and the centre too.", "The shares of the highest filled and the lowest empty state are means over any states that are degenerate with them. Those within 0.3 eV can differ, since a flatter band nearby can outweigh that state.", "The rest of the states lies in shells that aren't named, such as most elements' outer s, or in no orbital, as between the atoms. Most metals' empty p shells aren't projected on, so their neighbours' counts and shares take in part of that weight.", "The empty d shell of Cs isn't projected on, so the other atoms' shares take in part of that weight.", "These states are calculated without spin–orbit coupling, which would split Bi 6p and Cs 5p.", "The remaining notes are on the crystal's structure and ground state.", "r²SCAN can choose the wrong magnetic order, or give one to a crystal that really has none."], "caution": "The crystal's structure or ground state is in some doubt; see the notes after the results.", "structure": {"cell": {"a": 9.864, "b": 9.193, "c": 7.371, "beta": 130.12}, "sites": [["Cs", "2a", 0, 0, 0], ["Cs", "4b", 0.0119, 0.2637, 0.5594], ["Bi", "2a", 0.5486, 0, 0.1063], ["F", "2a", 0.3721, 0, 0.1883], ["F", "2a", 0.7052, 0, 0.9945], ["F", "2a", 0.8128, 0, 0.4815], ["F", "4b", 0.112, 0.2754, 0.2493], ["F", "4b", 0.3715, 0.1457, 0.8062]], "relaxed_in": "r²SCAN", "starting_structure": "a calculated one from the Alexandria database"}, "values": {"filled_shells": {"Cs 5p": {"electrons_per_atom": 5.9, "centre_eV": -6.52, "lower_mark_eV": -6.9, "upper_mark_eV": -5.5}, "Bi 6s": {"electrons_per_atom": 1.5, "centre_eV": -8.06, "lower_mark_eV": -9.5, "upper_mark_eV": 0.0}, "Bi 6p": {"electrons_per_atom": 0.9, "centre_eV": -4.53, "lower_mark_eV": -5.2, "upper_mark_eV": -4.2}, "F 2p": {"electrons_per_atom": 5.7, "centre_eV": -2.9, "lower_mark_eV": -4.8, "upper_mark_eV": -1.9}}, "shares_within_0.3_eV_of_the_valence_band_top_percent": {"F 2p": 65, "Bi 6s": 30, "the rest": 5}, "shares_within_0.3_eV_of_the_conduction_band_bottom_percent": {"F 2p": 64, "Bi 6s": 31, "the rest": 5}, "shares_of_the_highest_filled_state_percent": {"F 2p": 65, "Bi 6s": 31, "the rest": 4}, "shares_of_the_lowest_empty_state_percent": {"F 2p": 63, "Bi 6s": 28, "the rest": 8}}, "ground_state": {"method": "r²SCAN", "program": "our DFT code", "energy_above_hull_meV_per_atom": 42, "magnetic_order": "antiferromagnetic"}, "notes_on_the_results": {"notes": ["The highest energy at which Cs 5p holds most of the states is −6.21 eV, and the next band begins 1.20 eV above that.", "The remaining notes are on the crystal's structure and ground state.", "Each spin is spread over several atoms or lies between them. The spin density's absolute value adds up to 1.11 μB per formula unit, and the moments within atomic spheres, without their signs, to 0.88. The state that counts as parallel spins has a net moment of 1.00 μB per formula unit.", "Where a spin is spread over several atoms, as here, the gap in r²SCAN was typically about half of HSE06's in our tests.", "By the formula's charges, its Bi has a partly filled s shell, so in the real crystal those ions may split into two valences, and have no moments. In our tests the lowest forms of BaBiO₃, SrBiO₃ and BiO₂ had two Bi sites and no moments.", "Another opposed order of its spins, which wasn't relaxed, may lie as low, and would have somewhat different moments and bands."]}, "run_times": {"this_property": ["Our DFT code, r²SCAN single point with density of states (22 atoms, 75 k-points, 405-point k-mesh for the density of states, spin-polarised): 4.8 min on 16 vCPUs (Intel Xeon)."]}}